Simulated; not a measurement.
{"formula": "Sr2BeReN4", "space_group": "P2_1/m", "property": "relaxed structure and formation energy", "method": {"name": "r²SCAN", "program": "dft", "known_error": "On compounds other than oxides and halides in our tests, it missed measured formation enthalpies by 0.06 eV per atom and volumes by 1.6% on average. Its competing phases and elements may have used any of our builds. Put on one zero, their energies agreed within 0.13 meV per atom in nine of ten, but about one magnetic run in fifty ended in another state."}, "notes": ["A learned potential took the relaxation's first steps, and DFT finished it. No distortion of lower symmetry was looked for, except any that an order of spins or orbitals brings, so the crystal may be unstable against one.", "The values with spin–orbit coupling rest on a further run, with no atom moved. All the others leave it out.", "The hull is built from a list of measured and predicted phases of these elements, in the same method. Most of those were relaxed by a learned potential and then loosely by DFT, which in a few left the potential's cell as it was.", "In our tests the cohesive energies of 22 transition metals missed by 0.4 eV per atom on average, and a compound carries its elements' errors in proportion.", "The states at the Fermi level are averaged over about 0.1 eV.", "A label such as Sr1 counts that element's sites, in the structure's order.", "The formation energy is relative to fcc Sr (ferromagnetic in r²SCAN, unlike the real metal; the moments lower that metal by about 8 meV per Sr atom), hcp Be, hcp Re and N₂ molecules.", "Our list of phases has no other structure of this formula, so none was compared."], "structure": {"cell": {"a": 6.2, "b": 5.672, "c": 7.22, "beta": 112.74}, "sites": [["Sr", "2e", 0.1618, 0.25, 0.4137], ["Sr", "2e", 0.26, 0.25, 0.9423], ["Be", "2e", 0.6386, 0.25, 0.3825], ["Re", "2e", 0.6916, 0.25, 0.7787], ["N", "2e", 0.8675, 0.25, 0.6077], ["N", "2e", 0.8844, 0.25, 0.0371], ["N", "4f", 0.5048, 0.5133, 0.7214]], "relaxed_in": "r²SCAN", "before_relaxation": {"source": "a guess, made by putting other elements into another crystal's structure, and relaxing or resizing it with learned potentials", "space_group": "P2_1/m", "cell": {"a": 6.207, "b": 5.647, "c": 7.226, "beta": 112.57}, "sites": [["Sr", "2e", 0.1602, 0.25, 0.4139], ["Sr", "2e", 0.2574, 0.25, 0.9435], ["Be", "2e", 0.6372, 0.25, 0.3853], ["Re", "2e", 0.6882, 0.25, 0.7778], ["N", "2e", 0.8654, 0.25, 0.6099], ["N", "2e", 0.8779, 0.25, 0.0373], ["N", "4f", 0.4951, 0.5089, 0.722]]}}, "values": {"formation_energy_eV_per_atom": -0.952, "energy_above_hull_meV_per_atom": 4, "cohesive_energy_eV_per_atom": 5.21, "band_gap_eV": 0.0, "states_at_fermi_level_per_eV_per_atom": 0.25, "unenhanced_sommerfeld_coefficient_mJ_per_K2_per_mol_of_atoms": 0.6, "density_g_per_cm3": 6.05, "volume_Å3_per_atom": 14.63, "magnetic_order": "none", "formation_energy_with_spin_orbit_eV_per_atom": -0.945, "band_gap_with_spin_orbit_eV": 0.0, "states_at_fermi_level_with_spin_orbit_per_eV_per_atom": 0.24, "dimensions_of_bonding": 3, "is_polar": false, "nearest_neighbours_Å": {"Be–N": 1.63, "Re–N": 1.79, "Sr–N": 2.6}, "neighbours": {"Sr1 and Sr2": "8 N at 2.60 to 2.99 Å", "Be": "3 N (2 at 1.63 and 1 at 1.70 Å) [BeN₃ trigonal plane]", "Re": "4 N (1 at 1.79, 2 at 1.84 and 1 at 1.94 Å) [ReN₄ tetrahedron]", "N1 and N3": "1 Be at 1.63 to 1.70 Å, 1 Re at 1.84 to 1.94 Å and 4 Sr at 2.66 to 2.99 Å", "N2": "1 Re at 1.79 Å and 4 Sr (1 at 2.60, 1 at 2.67 and 2 at 2.99 Å)"}, "shortest_distances_of_other_pairs_Å": {"Be–Re": 2.75, "Sr–Be": 3.05, "Sr–Re": 3.25, "Sr–Sr": 3.62}, "lowest_mixture_of_other_formulas": [{"formula": "Sr5Re2N7", "space_group": "P-1", "share_of_atoms": 0.656, "formation_energy_eV_per_atom": -0.956, "structure_is_by_analogy": true}, {"formula": "Be3N2", "space_group": "Ia-3", "share_of_atoms": 0.208, "formation_energy_eV_per_atom": -1.219, "structure_is_from": "the Materials Project"}, {"formula": "SrRe2N4", "space_group": "Cmm2", "share_of_atoms": 0.109, "formation_energy_eV_per_atom": -0.675, "structure_is_from": "our own calculations"}, {"formula": "N2", "space_group": "Pa-3", "share_of_atoms": 0.026, "formation_energy_eV_per_atom": -0.016, "structure_is_from": "the Materials Project"}], "energy_above_that_mixture_meV_per_atom": 4}, "notes_on_the_results": {"notes": ["Through its 8 N, Sr1 shares faces with 2 Sr, edges with 6 Sr, 3 Be and 3 Re, and corners with 6 Sr, 1 Be and 2 Re. Through its 8 N, Sr2 shares faces with 2 Sr, edges with 6 Sr, 1 Be and 4 Re, and corners with 6 Sr and 3 Be. Through its 3 N, Be shares edges with 4 Sr, and corners with 4 Sr and 3 Re. Through its 4 N, Re shares edges with 7 Sr, and corners with 2 Sr and 3 Be.", "The relaxed crystal is itself among the listed phases, one built by analogy with a form of LiSr₂ReN₄.", "No lower state came from starting with parallel or opposed spins.", "It has no gap, as the valence and conduction bands overlap, by at least 0.32 eV.", "With spin–orbit coupling it has no gap, as the valence and conduction bands overlap by at least 0.30 eV. Without it there is none, as they overlap by at least 0.32 eV. The two overlaps come from different k-points, so a change in them needn't all be the coupling's."]}, "run_times": {"relaxation_and_ground_state": ["The learned potential PET-MAD, first guess at the structure, which DFT may not use (16 atoms): 17 s on 4 vCPUs (Intel Xeon).", "r²SCAN single point, 5 runs (16 atoms): from 10 s (144 k-points, light settings) to 36 s (36 k-points, spin-polarised) on 4 vCPUs (AMD EPYC), summing to 85 s.", "r²SCAN single point, 9 runs: from 6 s (16 atoms, 150 k-points, spin-polarised, light settings) to 27 s (32 atoms, 72 k-points, spin-polarised, light settings) on 16 vCPUs, summing to 2.0 min.", "r²SCAN relaxation (16 atoms, 160 k-points, 7 steps): 21 s on 16 vCPUs (Intel Xeon).", "r²SCAN single point with band energies, 2 runs (16 atoms, 210 k-points): 5 s (bands at 20 k-points) and 14 s (bands at 289 k-points) on 16 vCPUs.", "r²SCAN single point with density of states (16 atoms, 72 k-points, 576-point k-mesh for the density of states): 7 s on 16 vCPUs (AMD EPYC).", "r²SCAN+SOC single point with density of states (16 atoms, 72 k-points, 576-point k-mesh for the density of states): 56 s on 16 vCPUs (Intel Xeon).", "r²SCAN+SOC single point with band energies (16 atoms, 72 k-points, bands at 15 k-points): 14 s on 16 vCPUs (Intel Xeon).", "Together these used 71 vCPU-minutes."]}}